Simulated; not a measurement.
{"formula": "Eu2O2(SO4)", "space_group": "C2/c", "property": "sound speeds, the Debye temperature, and rough estimates of the thermal conductivity", "method": {"name": "Christoffel's equation for sound, starting from the crystal as relaxed in rVV10", "program": "VASP 6.6.1", "in_general": "The elastic constants, from strained cells in the ground state's own method, give the speeds and the Debye temperature. Cahill's model gives the conductivity of a glass, and Slack's formula a rough one for the crystal, with no scattering calculated and the anharmonicity guessed from Poisson's ratio. In our test on 51 measured crystals, with r²SCAN's elastic constants, Slack's was typically off by a factor of 2.6, either way. The ground state's own program gives the stresses. Our own scripts fit the elastic constants to them, and apply the published formulas.", "caveats": ["The ground state's runs didn't search the filling of the open d or f shell, so a state of lower energy, perhaps with a gap, may have been missed."]}, "caution": "Some of these results are doubtful; see the notes after them.", "structure": {"cell": {"a": 13.836, "b": 4.238, "c": 8.225, "beta": 107.57}, "sites": [["Eu", "8f", 0.1684, 0.0097, 0.0839], ["S", "4e", 0, 0.4469, 0.25], ["O", "8f", 0.0009, 0.237, 0.3985], ["O", "8f", 0.0935, 0.3554, 0.7959], ["O", "8f", 0.2453, 0.4817, 0.6225]], "relaxed_in": "rVV10", "starting_structure": "a measured one from the Crystallography Open Database"}, "values": {"longitudinal_sound_speed_of_a_polycrystal_in_km/s": null, "shear_sound_speed_of_a_polycrystal_in_km/s": null, "Debye_mean_of_the_sound_speeds_in_km/s": null, "highest_sound_speed_in_any_direction_in_km/s": null, "lowest_sound_speed_in_any_direction_in_km/s": null, "acoustic_impedance_of_a_polycrystal_in_MRayl": null, "Debye_temperature_from_the_elastic_constants_in_K": null, "least_lattice_thermal_conductivity_at_300_K_by_Cahill's_model_in_W/(m_K)": null, "lattice_thermal_conductivity_at_300_K_by_Slack's_formula_in_W/(m_K)": null}, "notes_on_the_results": {"notes": ["Sound, from the elastic constants by VASP's rVV10: not settled, since a strained cell's calculation failed."]}, "run_times": {"this_calculation": ["The learned potential PET-OMat, finite-difference Hessian to precondition DFT's relaxation, 5 runs (18 atoms): 10 to 12 s each on 4 vCPUs (AMD EPYC), summing to 54 s.", "VASP, rVV10 relaxation in a fixed cell for the elastic constants, 4 runs (18 atoms, 1,008 k-points, spin-polarised): from 1.9 h (3 steps) to 2.6 h (4 steps) on 32 vCPUs, summing to 9.5 h.", "VASP, rVV10 relaxation in a fixed cell for the elastic constants, unfinished (18 atoms, 1,008 k-points, spin-polarised): 5.0 h on 32 vCPUs (AMD EPYC).", "Together these used 464 vCPU-hours."]}}